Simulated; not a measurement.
{"formula": "Mn7Sb(PO4)12", "space_group": "P1", "property": "Bader charges", "method": {"name": "r²SCAN+U (U = 1.7 eV on Mn), with Bader's analysis of the density", "program": "our DFT code", "known_error": "In our tests on over 100 crystals, our DFT code's and VASP's mean charges of an element differed by 0.01 e in the median, and by about 0.3 e at most, in perchlorates, where our DFT code's match a calculation with all the electrons."}, "notes": ["Sites are numbered by element in the order of the structure's list, and are given only where an element's atoms differ by 0.05 e or more.", "A Bader charge is not an oxidation state: in a salt it's usually smaller, and in an alloy it also counts how the atoms share the space.", "Our own script averages the atoms' charges, and gives any maximum of the density on a bond between two like atoms of a non-metal or metalloid to those atoms.", "Electrons between the atoms, as in an electride, count as an atom's unless the density has a maximum there.", "The values leave out spin–orbit coupling.", "The remaining notes are on the crystal's structure and ground state.", "r²SCAN+U can choose the wrong magnetic order, or give one to a crystal that really has none."], "caution": "The crystal's structure or ground state is in some doubt; see the notes after the results.", "values": {"mean_charges_e": {"Mn": 2.17, "Sb": 3.33, "P": 3.9, "O": -1.36}, "charges_of_unlike_sites_e": {"O1": -1.33, "O2": -1.34, "O3": -1.34, "O4": -1.36, "O5": -1.34, "O6": -1.41, "O7": -1.34, "O8": -1.28, "O9": -1.36, "O10": -1.36, "O11": -1.38, "O12": -1.35, "O13": -1.36, "O14": -1.35, "O15": -1.32, "O16": -1.29, "O17": -1.45, "O18": -1.32, "O19": -1.33, "O20": -1.39, "O21": -1.45, "O22": -1.37, "O23": -1.38, "O24": -1.42, "O25": -1.34, "O26": -1.35, "O27": -1.36, "O28": -1.45, "O29": -1.5, "O30": -1.34, "O31": -1.36, "O32": -1.32, "O33": -1.3, "O34": -1.48, "O35": -1.34, "O36": -1.36, "O37": -1.31, "O38": -1.44, "O39": -1.29, "O40": -1.35, "O41": -1.37, "O42": -1.39, "O43": -1.34, "O44": -1.37, "O45": -1.32, "O46": -1.32, "O47": -1.39, "O48": -1.38}, "mean_basin_volumes_Å3": {"Mn": 6.5, "Sb": 8.2, "P": 2.7, "O": 14.5}}, "structure": {"cell": {"a": 8.388, "b": 8.153, "c": 11.461, "alpha": 90.92, "beta": 90.1, "gamma": 89.85}, "sites": [["Mn", "1a", 0, 0, 0], ["Mn", "1a", -0.0054, 0.5052, 0.2661], ["Mn", "1a", 0.06, -0.0028, 0.4973], ["Mn", "1a", 0.0587, 0.503, 0.7659], ["Mn", "1a", 0.497, 0.4988, -0.0006], ["Mn", "1a", 0.4987, -0.0004, 0.2656], ["Mn", "1a", 0.556, 0.0042, 0.7706], ["Sb", "1a", 0.5577, 0.5003, 0.5034], ["P", "1a", 0.1427, 0.1443, 0.2372], ["P", "1a", 0.1437, 0.6445, 0.0315], ["P", "1a", 0.2747, 0.7192, 0.3868], ["P", "1a", 0.2773, 0.2177, 0.8935], ["P", "1a", 0.4078, 0.1369, 0.5328], ["P", "1a", 0.4079, 0.645, 0.7465], ["P", "1a", 0.6438, 0.8611, 0.0271], ["P", "1a", 0.6482, 0.3539, 0.2305], ["P", "1a", 0.7783, 0.2878, 0.8735], ["P", "1a", 0.7789, 0.7885, 0.3732], ["P", "1a", 0.9131, 0.858, 0.7343], ["P", "1a", 0.9196, 0.3608, 0.5279], ["O", "1a", 0.042, 0.529, 0.1052], ["O", "1a", 0.0273, 0.1228, 0.1353], ["O", "1a", 0.0091, 0.9747, 0.6578], ["O", "1a", 0.0375, 0.3844, 0.6272], ["O", "1a", 0.0896, 0.0345, 0.3374], ["O", "1a", 0.1053, 0.6163, 0.9037], ["O", "1a", 0.1452, 0.3264, 0.2735], ["O", "1a", 0.1052, 0.8231, 0.068], ["O", "1a", 0.2072, 0.8219, 0.4893], ["O", "1a", 0.156, 0.3177, 0.8259], ["O", "1a", 0.1503, 0.6618, 0.2984], ["O", "1a", 0.1989, 0.0661, 0.9446], ["O", "1a", 0.2264, 0.1305, 0.5473], ["O", "1a", 0.2443, 0.5946, 0.6999], ["O", "1a", 0.3238, 0.6264, 0.0535], ["O", "1a", 0.31, 0.088, 0.2003], ["O", "1a", 0.3505, 0.5647, 0.4407], ["O", "1a", 0.3992, 0.1604, 0.8015], ["O", "1a", 0.3545, 0.3158, 0.9951], ["O", "1a", 0.4014, 0.8113, 0.3199], ["O", "1a", 0.4502, 0.3145, 0.5709], ["O", "1a", 0.4113, 0.825, 0.7861], ["O", "1a", 0.4557, 0.526, 0.8424], ["O", "1a", 0.4545, 0.1096, 0.4061], ["O", "1a", 0.527, 0.8813, 0.1279], ["O", "1a", 0.5503, 0.4757, 0.1592], ["O", "1a", 0.5004, 0.0179, 0.61], ["O", "1a", 0.5294, 0.6255, 0.6467], ["O", "1a", 0.6105, 0.384, 0.3598], ["O", "1a", 0.5964, 0.9793, 0.9295], ["O", "1a", 0.6411, 0.6809, -0.0131], ["O", "1a", 0.6013, 0.1784, 0.1962], ["O", "1a", 0.6997, 0.1876, 0.7728], ["O", "1a", 0.6548, 0.6978, 0.4465], ["O", "1a", 0.6579, 0.3459, 0.9655], ["O", "1a", 0.6994, 0.9383, 0.3197], ["O", "1a", 0.7316, 0.8774, 0.7192], ["O", "1a", 0.753, 0.4125, 0.5722], ["O", "1a", 0.8124, 0.9115, 0.0663], ["O", "1a", 0.8286, 0.3667, 0.2134], ["O", "1a", 0.8588, 0.4367, 0.8211], ["O", "1a", 0.9035, 0.8445, 0.4615], ["O", "1a", 0.8986, 0.1821, 0.9378], ["O", "1a", 0.8433, 0.6786, 0.2733], ["O", "1a", 0.95, 0.68, 0.699], ["O", "1a", 0.9148, 0.1781, 0.4919], ["O", "1a", 0.9621, 0.4698, 0.4254], ["O", "1a", 0.9565, 0.8879, 0.8616]], "relaxed_in": "r²SCAN+U (U = 1.7 eV on Mn)", "starting_structure": "a calculated one from the Materials Project"}, "ground_state": {"method": "r²SCAN+U", "program": "our DFT code", "energy_above_hull_meV_per_atom": 66, "magnetic_order": "ferrimagnetic", "kind_of_order_is_decided_in_this_method": false}, "notes_on_the_results": {"notes": ["The remaining notes are on the crystal's structure and ground state.", "The crystal's relaxation moved far from the starting structure.", "The magnetic order is undecided, since the lowest states are too close to rank with confidence.", "The ground state's Fermi level lies about 0.2 eV below a gap of about 1.8 eV, with 3 holes between them for every 68 atoms. A functional without exact exchange, or a high symmetry, can spread out a carrier that the real crystal traps.", "The crystal comes out as a metal with its U, which suits insulators: a U favours moments, and an order of charges or orbitals that would open a gap can be missed."]}, "run_times": {"this_property": ["Our DFT code, r²SCAN+U single point with Bader charges (68 atoms, 120 k-points, spin-polarised): 28 min on 32 vCPUs (Intel Xeon)."]}}